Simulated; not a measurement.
{"formula": "ZrGe2O6", "space_group": "P-31m", "property": "effective masses", "method": {"name": "r²SCAN without spin–orbit coupling or phonons, as the bare bands' conductivity masses, averaged over each edge's carriers at 300 K", "program": "The DFT code and BoltzTraP2 26.3.1", "known_error": "In our tests against HSE06 with spin–orbit coupling, r²SCAN's mean masses were 8% off for the electrons of 12 semiconductors and 13% off for the holes of nine, which were mostly too light."}, "notes": ["A carrier's mass is the harmonic mean over directions.", "The distance to the next band is the least at one k-point, among the states within 0.1 eV of the edge.", "Coordinates of k are in the reciprocal axes of the conventional cell.", "The remaining notes are on the crystal's structure and ground state.", "The gap in r²SCAN is typically 20 to 30% too narrow, by our tests."], "caution": "Some of these results are doubtful; see the notes after them.", "structure": {"cell": {"a": 4.871, "c": 4.579}, "sites": [["Zr", "1a", 0, 0, 0], ["Ge", "2d", "1/3", "2/3", 0.5], ["O", "6k", 0.3528, 0, 0.2736]], "relaxed_in": "r²SCAN", "starting_structure": "a calculated one, made by putting other elements into a structure from the Materials Project or the Crystallography Open Database and relaxing it with the learned potential PET-OMat"}, "values": {"electron_mass_mₑ": 1.1, "electron_masses_by_direction_mₑ": {"in the ab plane": 0.97, "along c": 1.3}, "electron_density_of_states_mass_mₑ": 4.8, "effective_density_of_conduction_states_at_300_K_per_cm3": 2.6e+20, "conduction_bottom_at": "near k = (0.33, 0.33, 0.22)", "distance_to_the_next_conduction_band_eV": 0.0, "hole_mass_mₑ": 2.3, "hole_masses_by_direction_mₑ": {"in the ab plane": 5.0, "along c": 1.1}, "hole_density_of_states_mass_mₑ": 9.6, "effective_density_of_valence_states_at_300_K_per_cm3": 7.5e+20, "valence_top_at": "near k = (0.22, 0.07, 0)", "distance_to_the_next_valence_band_eV": 0.0}, "ground_state": {"method": "r²SCAN", "program": "dft", "energy_above_hull_meV_per_atom": 35, "magnetic_order": "none"}, "notes_on_the_results": {"notes": ["HSE06 puts the conduction bottom at M, so the electrons' masses may differ from these.", "HSE06 puts the valence top near k = (0.25, 0, 0), so the holes' masses may differ from these."]}, "run_times": {"this_property": ["r²SCAN single point with band energies, 3 runs (9 atoms, 5×5×5 k-mesh): from 4 s (bands at 2 k-points) to 15 s (bands at 250 k-points) on 4 vCPUs, summing to 27 s.", "r²SCAN single point with band energies, 3 runs (9 atoms, 5×5×5 k-mesh): from 4 s (bands at 293 k-points) to 8 s (bands at 320 k-points) on 16 vCPUs (AMD EPYC), summing to 20 s.", "BoltzTraP2, band interpolation and Boltzmann transport (9 atoms, 6 bands, 591 irreducible k-points): 11 s on 4 vCPUs (Intel Xeon).", "Together these used 7.9 vCPU-minutes."]}}